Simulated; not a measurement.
{"formula": "BaPdZnSb2", "space_group": "P4/nmm", "property": "relaxed structure and formation energy", "method": {"name": "r²SCAN+rVV10", "program": "dft"}, "notes": ["A learned potential took the relaxation's first steps, and DFT finished it. No distortion of lower symmetry was looked for, except any that an order of spins or orbitals brings, so the crystal may be unstable against one.", "The values with spin–orbit coupling rest on a further run, with no atom moved. All the others leave it out.", "The hull is built from a list of measured and predicted phases of these elements, in the same method. Most of those were relaxed by a learned potential and then loosely by DFT, which in a few left the potential's cell as it was.", "In our tests the cohesive energies of 22 transition metals missed by 0.4 eV per atom on average, and a compound carries its elements' errors in proportion.", "The states at the Fermi level are averaged over about 0.1 eV.", "A label such as Sb1 counts that element's sites, in the structure's order.", "The formation energy is relative to bcc Ba, fcc Pd (ferromagnetic in r²SCAN+rVV10, unlike the real metal; the moments lower that metal by about 10 meV per Pd atom), hcp Zn and rhombohedral Sb.", "Our list of phases has no other structure of this formula, so none was compared."], "structure": {"origin_choice": 2, "cell": {"a": 4.784, "c": 10.863}, "sites": [["Ba", "2c", 0.25, 0.25, 0.2527], ["Pd", "2c", 0.25, 0.25, 0.6191], ["Zn", "2a", 0.75, 0.25, 0], ["Sb", "2b", 0.75, 0.25, 0.5], ["Sb", "2c", 0.25, 0.25, 0.8698]], "relaxed_in": "r²SCAN+rVV10", "before_relaxation": {"source": "a calculated one from the Open Quantum Materials Database", "space_group": "P4/nmm", "origin_choice": 2, "cell": {"a": 4.838, "c": 11.045}, "sites": [["Ba", "2c", 0.25, 0.25, 0.2513], ["Pd", "2c", 0.25, 0.25, 0.6203], ["Zn", "2a", 0.75, 0.25, 0], ["Sb", "2b", 0.75, 0.25, 0.5], ["Sb", "2c", 0.25, 0.25, 0.8683]]}}, "values": {"formation_energy_eV_per_atom": -0.776, "energy_above_hull_meV_per_atom": 14, "cohesive_energy_eV_per_atom": 3.56, "band_gap_eV": 0.0, "states_at_fermi_level_per_eV_per_atom": 0.27, "unenhanced_sommerfeld_coefficient_mJ_per_K2_per_mol_of_atoms": 0.63, "density_g_per_cm3": 7.38, "volume_Å3_per_atom": 24.86, "magnetic_order": "none", "formation_energy_with_spin_orbit_eV_per_atom": -0.774, "band_gap_with_spin_orbit_eV": 0.0, "states_at_fermi_level_with_spin_orbit_per_eV_per_atom": 0.27, "dimensions_of_bonding": 3, "is_polar": false, "nearest_neighbours_Å": {"Pd–Sb": 2.72, "Zn–Sb": 2.78, "Ba–Sb": 3.6}, "neighbours": {"Ba": "8 Sb (4 at 3.60 and 4 at 3.63 Å), 4 Zn at 3.64 Å and 4 Pd at 3.66 Å [1 more Sb at 4.16 Å]", "Pd": "5 Sb at 2.72 Å and 4 Ba at 3.66 Å", "Zn": "4 Sb at 2.78 Å, 4 Zn at 3.38 Å and 4 Ba at 3.64 Å", "Sb1": "4 Pd at 2.72 Å, 4 Sb at 3.38 Å and 4 Ba at 3.60 Å", "Sb2": "1 Pd at 2.72 Å, 4 Zn at 2.78 Å and 4 Ba at 3.63 Å [1 more Ba at 4.16 Å]"}, "lowest_mixture_of_other_formulas": [{"formula": "BaPdSb2", "space_group": "Cmcm", "share_of_atoms": 0.533, "formation_energy_eV_per_atom": -0.915, "structure_is_from": "the Materials Project"}, {"formula": "BaZn2Sb2", "space_group": "Pnma", "share_of_atoms": 0.333, "formation_energy_eV_per_atom": -0.667, "structure_is_from": "the Materials Project"}, {"formula": "PdZn", "space_group": "P4/mmm", "share_of_atoms": 0.133, "formation_energy_eV_per_atom": -0.6, "structure_is_from": "the Materials Project"}], "energy_above_that_mixture_meV_per_atom": 14}, "notes_on_the_results": {"notes": ["No lower state came from starting with parallel or opposed spins.", "It has no gap, as the valence and conduction bands overlap, by at least 0.50 eV.", "With spin–orbit coupling it has no gap, as the valence and conduction bands overlap by at least 0.41 eV. Without it there is none, as they overlap by at least 0.50 eV. The two overlaps come from different k-points, so a change in them needn't all be the coupling's."], "on_the_method": {"known_error": "On compounds with a large volume per atom in our tests, it missed measured formation enthalpies by 0.06 eV per atom and volumes by 1.7% on average. Its competing phases and elements may have used any of our builds. Put on one zero, their energies agreed within 0.13 meV per atom in nine of ten, but about one magnetic run in fifty ended in another state."}}, "run_times": {"relaxation_and_ground_state": ["The learned potential PET-MAD, first guess at the structure, which DFT may not use (10 atoms): 13 s on 4 vCPUs (AMD EPYC).", "r²SCAN+rVV10 single point, 7 runs (10 atoms): from 13 s (128 k-points, light settings) to 27 s (128 k-points, spin-polarised, light settings) on 4 vCPUs (AMD EPYC), summing to 2.3 min.", "r²SCAN+rVV10 single point, 4 runs (20 atoms, 64 k-points, spin-polarised, light settings): 12 to 16 s each on 16 vCPUs (AMD EPYC), summing to 55 s.", "r²SCAN+rVV10 relaxation (10 atoms, 144 k-points, 6 steps): 11 s on 16 vCPUs (AMD EPYC).", "r²SCAN+rVV10 single point with band energies, 2 runs (10 atoms, 192 k-points): 13 s (bands at 101 k-points) and 14 s (bands at 291 k-points) on 16 vCPUs (AMD EPYC).", "r²SCAN+rVV10 single point with band energies, 2 runs (10 atoms, 192 k-points): 25 s (bands at 30 k-points) and 26 s (bands at 32 k-points) on 4 vCPUs (AMD EPYC).", "r²SCAN+rVV10 single point with density of states (10 atoms, 72 k-points, 576-point k-mesh for the density of states): 10 s on 16 vCPUs (AMD EPYC).", "r²SCAN+rVV10+SOC single point with density of states (10 atoms, 72 k-points, 576-point k-mesh for the density of states): 20 s on 16 vCPUs (AMD EPYC).", "r²SCAN+rVV10+SOC single point with band energies (10 atoms, 72 k-points, bands at 12 k-points): 12 s on 16 vCPUs (AMD EPYC).", "Together these used 50 vCPU-minutes."]}}